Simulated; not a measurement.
{"formula": "Sc6RuTe2", "space_group": "P-62m", "property": "electric field gradients and quadrupole couplings", "method": {"name": "r²SCAN", "program": "dft", "known_error": "In our tests on 74 crystals, 83 quadrupole couplings of various elements lay typically 10% from the measured ones, and within 25% four times in five, though small ones can be far off."}, "notes": ["The gradients are for atoms at rest. Vzz is the tensor's principal value of largest size. A coupling is the size of eQVzz/h, for the isotope's tabulated quadrupole moment Q (Stone, IAEA, INDC(NDS)-0833, 2021). A site's number counts its element's sites in the structure's order.", "Spin–orbit coupling is left out, which can move the gradients at and beside Te. In our tests it moved some heavy elements' by next to nothing, and Bi's in Bi₂Se₃ by over half."], "caution": "Some of these results are doubtful; see the notes after them.", "values": {"sites": {"Sc1": {"Vzz_1e21_V_per_m2": -3.15, "asymmetry": 0.33, "Vzz_axis": "at right angles to c (towards a neighbouring Ru)", "isotope": "45Sc", "quadrupole_coupling_size_MHz": 16.7, "highest_NQR_line_MHz": 3.55}, "Sc2": {"Vzz_1e21_V_per_m2": -2.42, "asymmetry": 0.83, "Vzz_axis": "along c", "isotope": "45Sc", "quadrupole_coupling_size_MHz": 12.9, "highest_NQR_line_MHz": 2.55}, "Ru": {"Vzz_1e21_V_per_m2": 11.2, "asymmetry": 0.0, "isotope": "101Ru", "quadrupole_coupling_size_MHz": 125, "highest_NQR_line_MHz": 37.5}, "Te": {"Vzz_1e21_V_per_m2": -8.08, "asymmetry": 0.0}}}, "structure": {"cell": {"a": 7.734, "c": 3.837}, "sites": [["Sc", "3f", 0.3871, 0, 0], ["Sc", "3g", 0.7621, 0, 0.5], ["Ru", "1a", 0, 0, 0], ["Te", "2d", "1/3", "2/3", 0.5]], "relaxed_in": "r²SCAN", "starting_structure": "a calculated one from the Materials Cloud three-dimensional crystals database, as copied in the data set Massive Atomic Diversity"}, "ground_state": {"method": "r²SCAN", "program": "dft", "energy_above_hull_meV_per_atom": 0, "magnetic_order": "none"}, "notes_on_the_results": {"notes": ["At Ru and Te, a coarser mesh of k-points may change the gradient by up to a quarter, or by 0.04 × 10²¹ V/m² where it is small.", "Where the asymmetry is near 1, Vzz's sign and axis say little."]}, "run_times": {"this_property": ["r²SCAN single point with electric field gradients (9 atoms, 2,541 k-points): 15 s on 16 vCPUs (AMD EPYC).", "r²SCAN single point with electric field gradients (9 atoms, 1,377 k-points): 37 s on 4 vCPUs (AMD EPYC).", "Together these used 6.5 vCPU-minutes."]}}